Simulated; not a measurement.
{"formula": "AlOCl", "space_group": "Pmmn", "property": "relaxed structure and ground state", "method": {"name": "HSEsol", "program": "dft", "in_general": "The crystal is relaxed with density functional theory in a plane-wave PAW code, using HSEsol, a hybrid of PBEsol with a quarter of exact exchange at short range, with spin. DFT starts from a learned potential's guess (PET-MAD or PET-OMat) where that lies near the starting structure, and from the starting structure too where the guess goes far. A few collinear magnetic orders are tried wherever a moment survives, and the relaxation keeps the starting symmetry unless such an order lowers it. All this is at 0 K, for perfectly ordered crystals, without zero-point energy, spin–orbit coupling, a Hubbard U or long-range dispersion forces. Here r²SCAN relaxes each crystal first and searches its magnetic orders. HSEsol then relaxes it again on a coarser k-mesh, and its energy is corrected to the usual mesh by the change that r²SCAN shows between the two. In HSE06, where we tested it, that leaves an error of about 2 meV per atom in an insulator, and up to 20 in a metal. Where both functionals give a crystal no moments and a gap of over 0.15 eV, and r²SCAN shows that the coarser mesh displaces its structure, that is corrected in the same way.", "caveats": ["HSEsol keeps HSE06's screening length, which HSE06's authors chose partly by its agreement with 13 solids' measured band gaps, and this crystal may have been among them."]}, "values": {"volume_Å3_per_atom": 15.61, "density_g_per_cm3": 2.78, "formation_energy_eV_per_atom": -2.571, "band_gap_eV": 7.37, "least_direct_gap_eV": 7.56, "magnetic_order": "none"}, "structure": {"origin_choice": 2, "cell": {"a": 3.122, "b": 3.604, "c": 8.325}, "sites": [["Al", "2a", 0.25, 0.25, 0.0977], ["O", "2b", 0.25, 0.75, 0.0458], ["Cl", "2b", 0.25, 0.75, 0.7021]], "relaxed_in": "HSEsol", "starting_structure": "a calculated one from the Materials Project", "before_relaxation": {"space_group": "Pmmn", "origin_choice": 2, "cell": {"a": 3.141, "b": 3.619, "c": 7.926}, "sites": [["Al", "2a", 0.25, 0.25, 0.1036], ["O", "2b", 0.25, 0.75, 0.0486], ["Cl", "2b", 0.25, 0.75, 0.6856]]}}, "notes_on_the_results": {"notes": ["Relaxed AlOCl: space group Pmmn, 6 atoms in the primitive cell, 15.61 Å³ per atom, 2.78 g/cm³", "Neighbours: Al has 4 O (2 at 1.85 and 2 at 1.97 Å) and 2 Cl at 2.28 Å [AlO₄Cl₂ octahedron, angles 82 to 105°]. O has 4 Al (2 at 1.85 and 2 at 1.97 Å). Cl has 2 Al at 2.28 Å (86° apart). The shortest Al–Al distance is 2.89 Å.", "The strongest bonds, judged by their lengths, form layers, and the shortest contact between those is Cl–Cl at 4.12 Å.", "Formation energy: −2.571 eV per atom, from fcc Al (space group Fm-3m), O₂ molecules and Cl₂ molecules.", "Magnetism: no moments.", "r²SCAN had relaxed the crystal to 15.36 Å³ per atom.", "Band gap (HSEsol): 7.37 eV, indirect, from a point near k = (0.42, 0, 0.5) to Γ. The least direct gap is 7.56 eV, at Γ. On this structure r²SCAN's gap is 6.78 eV, and its least direct gap is 7.04 eV. Here k is in the reciprocal axes of the conventional cell."]}, "run_times": {"this_calculation": ["r²SCAN single point, 3 runs (6 atoms): from 7 s (36 k-points) to 12 s (360 k-points) on 4 vCPUs (Intel Xeon), summing to 28 s.", "r²SCAN relaxation, 2 runs (6 atoms): 20 s (100 k-points, 9 steps) and 22 s (400 k-points, 2 steps) on 4 vCPUs (Intel Xeon).", "HSEsol relaxation (6 atoms, 36 k-points, 9 steps): 42 s on 16 vCPUs (AMD EPYC).", "r²SCAN single point with band energies, 2 runs (6 atoms, 100 k-points): 5 s (bands at 9 k-points) and 13 s (bands at 131 k-points) on 4 vCPUs (Intel Xeon).", "HSEsol single point with band energies (6 atoms, 64 k-points, bands at 2 k-points): 6 s on 16 vCPUs (AMD EPYC).", "Together these used 19 vCPU-minutes."]}}